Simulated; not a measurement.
{"formula": "La5O2NS4", "space_group": "C2/m", "property": "point defect", "of": {"defect": "S vacancy", "site": ["S", "4i", 0.3424, 0, 0.7567]}, "method": {"name": "HSE06 supercell at one k-point, with the atoms held where r²SCAN left them after a search in PBEsol, and corrected for its size", "program": "VASP 6.6.1, with our DFT code for the band gap and the permittivities, and pydefect 0.10.1 for the correction", "known_error": "Seven anion vacancies' levels were 0.5 eV from measured ones on average."}, "notes": ["Each charge's spin was chosen in PBEsol, at a k-point that splits degenerate levels, so a higher one may be the true one.", "The remaining notes are on the crystal's structure and ground state.", "The gap in r²SCAN is typically 20 to 30% too narrow, by our tests."], "caution": "Some of these results are doubtful; see the notes after them.", "values": {"host_band_gap_eV": 2.27, "stable_charges": [2, 1, 0], "further_charges_may_be_stable": true, "transition_levels": [{"charges": "+2/+1", "above_valence_band_eV": 1.45, "below_conduction_band_eV": 0.82}, {"charges": "+1/0", "above_valence_band_eV": null, "below_conduction_band_eV": null}]}, "structure": {"cell": {"a": 15.784, "b": 4.097, "c": 16.79, "beta": 101.04}, "sites": [["La", "4i", 0.0165, 0, 0.1673], ["La", "4i", 0.0778, 0, 0.5933], ["La", "4i", 0.2667, 0, 0.2064], ["La", "4i", 0.3592, 0, 0.5859], ["La", "4i", 0.3756, 0, 0.9755], ["O", "4i", 0.1379, 0, 0.0964], ["O", "4i", 0.4966, 0, 0.0857], ["N", "4i", 0.0728, 0, 0.4504], ["S", "4i", 0.1785, 0, 0.9005], ["S", "4i", 0.2869, 0, 0.4058], ["S", "4i", 0.3424, 0, 0.7567], ["S", "4i", 0.453, 0, 0.2836]], "relaxed_in": "r²SCAN", "starting_structure": "a calculated one from the Materials Project"}, "ground_state": {"method": "r²SCAN", "program": "our DFT code", "energy_above_hull_meV_per_atom": 3, "magnetic_order": "none"}, "notes_on_the_results": {"notes": ["Charges from +2 to 0 were calculated, in a supercell of 72 atoms whose images lie 10.0 Å apart. There, at one mean-value k-point, away from Γ, VASP relaxed eight defect structures with PBEsol, and then, with r²SCAN, the best at each charge that the defect held. A relaxation stops, often at its first step in the second functional, once it is predicted to gain under 4 meV more in the first or 8 meV in the second, and that gain is counted. One that runs out of steps may have up to 50 meV left. The size correction (after Kumagai and Oba) uses a static permittivity of 19 to 21 by axis. Of three sites it is on the one that is lowest at a charge of +2, by 0.12 and 0.93 eV in PBEsol. Its other charges were started only there, and on another site its levels may differ. Of the four sites that S has, only three were calculated.", "VASP then ran HSE06 on three of the defect's structures and on the perfect cell, with the atoms held. Those are the states that were stable in r²SCAN or might become so, and the hybrid hasn't tested any other charge. The valence-band top is the perfect cell's highest level, moved by r²SCAN's step from its k-point to the true top, and the gap of 2.3 eV is HSE06's by our DFT code.", "A carrier that is widely spread in r²SCAN isn't shown to be localised in the hybrid. In so small a cell its exchange with itself and the size correction then make its level too deep, so that isn't settled.", "As the Fermi level rises through the gap, the defect's charge goes from +2 to +1, then 0. (+2/+1) lies 1.45 eV above the valence-band top and 0.82 eV below the conduction-band bottom. (+1/0) isn't settled, and came out 2.08 eV above the valence-band top and 0.19 eV below the conduction-band bottom. No negative state was found to be stable in the gap.", "Counting from the valence-band top, the study from r²SCAN's energies, in the same gap, has (+2/+1) at 1.38 eV; (+1/0) at 2.19 eV.", "At a charge of +2, its 5 nearest La (at first 2.82 to 3.11 Å away) move about 0.1 Å outwards, its 3 nearest O (at first 3.18 to 3.30 Å away) move about 0.15 Å inwards, and its nearest S (at first 3.42 Å away) moves about 0.3 Å inwards. At a charge of +1, with one unpaired electron and 55% of the atoms' spin on two La, its 5 nearest La (at first 2.82 to 3.11 Å away) move by under 0.05 Å on average, its 3 nearest O (at first 3.18 to 3.30 Å away) move about 0.1 Å inwards, and its nearest S (at first 3.42 Å away) moves about 0.15 Å inwards. At a charge of 0, with two unpaired electrons and 47% of the atoms' spin on two La, its 5 nearest La (at first 2.82 to 3.11 Å away) move by under 0.05 Å on average, its 3 nearest O (at first 3.18 to 3.30 Å away) move about 0.1 Å inwards, and its nearest S (at first 3.42 Å away) moves about 0.15 Å inwards.", "Much of the conduction-band bottom lies on La, whose 4f levels r²SCAN misplaces, so the defect's levels are less sure than usual. No run was made at a negative charge, since the search stops where PBEsol shows no level of the defect's own for more electrons, so such a state isn't ruled out."]}, "run_times": {"this_property": ["Our DFT code, r²SCAN single point (24 atoms, 24 k-points): 19 s on 4 vCPUs (Intel Xeon).", "Our DFT code, HSE06 single point with band energies (24 atoms, 24 k-points, bands at 3 k-points): 4.4 min on 32 vCPUs (Intel Xeon).", "Our DFT code, r²SCAN single point with band energies (24 atoms, 40 k-points, bands at 4 k-points): 13 s on 16 vCPUs (Intel Xeon).", "Our DFT code, r²SCAN DFPT Γ-point phonons, permittivity and Born charges with their ground state (24 atoms, 40 k-points, 160-point k-mesh for the field's response in a reduced basis): 66 min on 16 vCPUs (AMD EPYC).", "pydefect, finite-size charge corrections, 9 runs: 1 to 3 s each on 4 vCPUs (AMD EPYC), summing to 20 s.", "Its runs, timed or not, include those on the perfect crystal, and the semilocal search for the defect's structures."]}}